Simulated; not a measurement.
{"formula": "CaLaPd2", "space_group": "Pmc2_1", "property": "Bader charges", "method": {"name": "r²SCAN, with Bader's analysis of the density", "program": "our DFT code", "known_error": "In our tests on over 100 crystals, our DFT code's and VASP's mean charges of an element differed by 0.01 e in the median, and by about 0.3 e at most, in perchlorates, where our DFT code's match a calculation with all the electrons."}, "notes": ["A Bader charge is not an oxidation state: in a salt it's usually smaller, and in an alloy it also counts how the atoms share the space.", "Our own script averages the atoms' charges, and gives any maximum of the density on a bond between two like atoms of a non-metal or metalloid to those atoms.", "Electrons between the atoms, as in an electride, count as an atom's unless the density has a maximum there.", "The remaining notes are on the crystal's structure and ground state.", "The crystal lies 8 meV per atom above another structure of this formula, one from Alexandria in space group Amm2."], "structure": {"cell": {"a": 4.485, "b": 5.816, "c": 7.486}, "sites": [["Ca", "2a", 0, 0.1119, 0], ["La", "2b", 0.5, 0.3863, 0.3643], ["Pd", "2a", 0, 0.3884, 0.6441], ["Pd", "2b", 0.5, 0.0996, 0.7226]], "relaxed_in": "r²SCAN", "starting_structure": "a calculated one, made by putting other elements into a structure from the Materials Project or the Crystallography Open Database and relaxing it with the learned potential PET-OMat"}, "values": {"mean_charges_e": {"Ca": 1.34, "La": 1.39, "Pd": -1.37}, "mean_basin_volumes_Å3": {"Ca": 14.5, "La": 23.9, "Pd": 29.6}}, "ground_state": {"method": "r²SCAN", "program": "our DFT code", "energy_above_hull_meV_per_atom": 8, "magnetic_order": "none"}, "run_times": {"this_property": ["Our DFT code, r²SCAN single point with Bader charges (8 atoms, 480 k-points): 53 s on 4 vCPUs (AMD EPYC)."]}}